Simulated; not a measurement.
{"formula": "Cu3Au", "space_group": "Pm-3m", "property": "the elastic constants, and the bulk, shear and Young's moduli", "method": {"name": "small strains, starting from the crystal as relaxed in LAK", "program": "VASP 6.6.1", "run_in": "LAK", "as_run": ["VASP strained the relaxed crystal, in LAK."], "in_general": "The cell is strained slightly along each independent direction, its atoms are relaxed, and the elastic constants are read from the stresses, in the ground state's own method and magnetic order. The moduli are Hill's means for a dense polycrystal at 0 K. They say how a perfect crystal gives at first, and nothing of when it yields or breaks. Our DFT code, VASP or ABINIT gives the forces and stresses, and our own scripts fit the constants to them. Outside our DFT code they also relax the atoms, and they correct VASP's stress for its cutoff."}, "notes": ["VASP strained the relaxed crystal, in LAK."], "values": {"bulk_modulus_in_GPa": 134, "shear_modulus_in_GPa": 43, "Young's_modulus_in_GPa": 116}, "structure": {"cell": {"a": 3.818}, "sites": [["Cu", "3c", 0, 0.5, 0.5], ["Au", "1a", 0, 0, 0]], "relaxed_in": "LAK", "starting_structure": "a measured one from the Crystallography Open Database"}, "notes_on_the_results": {"notes": ["Elastic constants in GPa (atoms relaxed under strains of about 2%): C₁₁ = 165, C₁₂ = 118, C₄₄ = 64.1.", "A polycrystal, by Hill's mean: bulk modulus 134 GPa, shear modulus 42.7 GPa, Young's modulus 116 GPa, Poisson's ratio 0.36."]}, "run_times": {"this_calculation": ["The learned potential PET-OMat, finite-difference Hessian to precondition DFT's relaxation, 2 runs (4 atoms): 1 s each on 4 vCPUs (AMD EPYC).", "VASP, LAK relaxation in a fixed cell for the elastic constants, 2 runs (4 atoms, 19×19×19 k-mesh, 1 step): 4.4 to 4.5 min each on 32 vCPUs.", "Together these used 4.8 vCPU-hours."]}}